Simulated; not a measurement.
{"formula": "SeIBr", "space_group": "Cm", "property": "refractive index and optical absorption", "method": {"name": "r²SCAN+rVV10 by independent particles, moved to HSE06's gap, without excitons, local fields, phonons or spin–orbit coupling", "program": "dft", "known_error": "In our tests on 54 crystals with direct gaps over 1.2 eV, it missed the refractive index measured below the gap by 3% on average, while Abbe numbers were about a quarter too high, and absorption near the edge was often only half the measured."}, "notes": ["Local fields would lower the index and the absorption most for light polarised perpendicular to its chains. If p, d or f levels of I form a band edge, spin–orbit coupling mixes them, which can brighten a weak or forbidden transition, though not one that parity forbids, and can shrink the spread between polarisations.", "The onsets share the error of HSE06's gap. In our tests on 150 semiconductors to which it gave 1 to 4 eV, HSE06 missed the measured gap by 0.3 eV on average, and was up to about 1 eV too narrow in ionic ones.", "Coordinates of k are in the reciprocal axes of the conventional cell."], "caution": "Some of these results are doubtful; see the notes after them.", "structure": {"cell": {"a": 8.494, "b": 7.924, "c": 6.516, "beta": 93.52}, "sites": [["Se", "2a", 0, 0, 0], ["Se", "2a", 0.1103, 0, 0.6781], ["I", "4b", 0.1392, 0.2441, 0.2144], ["Br", "2a", 0.3821, 0, 0.7698], ["Br", "2a", 0.7714, 0, 0.5034]], "relaxed_in": "r²SCAN+rVV10", "starting_structure": "a calculated one from the Open Quantum Materials Database"}, "values": {"refractive_index_at_long_wavelengths": 2.59, "electronic_permittivity": 6.69, "refractive_index_at_589_nm": 3.04, "refractive_index_at_589_nm_by_polarisation": {"at 27° from a": 2.45, "along b": 2.89, "at 31° from c": 3.67}, "birefringence_at_long_wavelengths": 0.661, "birefringence_at_589_nm": 1.216, "abbe_number": null, "onset_of_direct_absorption_at_1_per_μm_eV": 1.65, "onset_above_band_gap_eV": 0.12, "onset_of_direct_absorption_at_10_per_μm_eV": 2.36, "direct_absorption_at_589_nm_per_μm": 4.7, "efficiency_of_an_ideal_solar_cell_0.5_μm_thick_by_direct_absorption_percent": 27.1}, "ground_state": {"method": "r²SCAN+rVV10", "program": "dft", "energy_above_hull_meV_per_atom": 25, "magnetic_order": "none"}, "notes_on_the_results": {"notes": ["Every transition is moved up by 0.63 eV, which makes the least direct gap 1.61 eV, as in HSE06. The band gap in HSE06 is 1.54 eV, and without phonons nothing is absorbed between the two.", "The transition across r²SCAN+rVV10's least direct gap, at a point near k = (0.48, 0, 0.34), is weak: its Kane energy 2|p|²/m is 0.12 eV, as a mean over polarisations. The first transition at that point whose mean Kane energy is 1 eV or more lies 1.44 eV higher.", "Some polarisation reaches 1 per μm at 1.62 eV, and at 2.37 eV all of them do, a spread of 0.75 eV. The first polarisation lies along b and the last at 29° from a, 90° apart.", "Up to 9 eV, the mean ε₂, smoothed by 0.1 eV, has peaks of 7.0 at 3.0 eV and 10 at 3.9 eV.", "Light of 589 nm lies above the direct gap, so the index there is the real part of a complex one, which we haven't tested and which can change fast with the wavelength. The mean index rises by 0.2943 from 656 to 486 nm, for an Abbe number of 7.0, which doesn't count, since the crystal absorbs at or near those wavelengths.", "Sunlight (AM1.5G) offers 27.8 mA/cm² above the band gap of 1.54 eV, of which a film 500 nm thick on a mirror, with no reflection at its front, absorbs 23.9 by direct transitions. With only the radiative loss of a perfect absorber with that gap, a film's efficiency would be 27.1%.", "The remaining notes are on the crystal's structure and ground state.", "The crystal's relaxation began in space group P1 with 6 atoms in the primitive cell, and ended within 0.03 Å of the higher symmetry of space group Cm.", "At its size, the gap in r²SCAN+rVV10 is typically 20 to 40% too narrow, by our tests, and can be under half the real one."]}, "run_times": {"this_property": ["HSE06 single point with band energies (6 atoms, 64 k-points, bands at 5 k-points): 23 s on 16 vCPUs (Intel Xeon).", "r²SCAN+rVV10 single point with independent-particle optics (6 atoms, 144 k-points, 36-point k-mesh for the optics, 78 bands, k·p interpolation between the k-points): 98 s on 4 vCPUs (Intel Xeon).", "r²SCAN+rVV10 single point with independent-particle optics (6 atoms, 144 k-points, 1 k-point for the optics, 11 empty bands): 87 s on 4 vCPUs (Intel Xeon).", "Together these used 18 vCPU-minutes."]}}